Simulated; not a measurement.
{"material": "amorphous Hf₂Lu₂O₇ on 4H-SiC", "family": "amorphous insulators on GaN and silicon carbide", "design": {"channel": "4H-SiC", "host": "Hf", "guest": "Lu", "share": 0.5, "nitrogen": 0}, "what": "one periodic stack of amorphous Hf₂Lu₂O₇ and 4H-SiC(0001), with two interfaces", "formula": "Hf16Lu16C120H24O68Si120", "method": "Quenched from the melt with the learned potential PET-MAD, and partly relaxed in r²SCAN with the channel's inner planes held. The barriers use this stack's line-up, HSE06 edges for the channel, and dielectric-dependent PBE0 edges for the vibrating glass. The channel is two mirrored halves, whose backs are capped with hydrogen and face each other across a gap.", "check_against_measurements": {"summary": "Barriers for holes were compared with 18 photoemission values from three groups, mostly of simple oxides on GaN. A change of insulator within one group's values was 0.63 eV off, against 1.03 eV for predicting no change, but among the metal oxides alone it was hardly better than predicting no change. Barriers for electrons failed the same check (1.6 eV off, no better than no change), and oxynitrides, the interface's own dipole and the other properties are unchecked.", "properties": {"barrier for holes": {"bar": "missed, with an error in a change of 0.63 eV, where 0.5 was allowed and predicting no change gives 1.03", "least_change_taken_as_resolved": "0.65 eV"}}, "failed": {"barrier for electrons": "an error in a change of 1.63 eV, against a bar of 0.50 and 1.60 for predicting no change"}}, "known_limit": "Against 12 measured cases on GaN and SiC, ten of this method's conduction edges were within about 0.8 eV, as often high as low. MgO's was about 3 eV too low, and that of an oxide of Al and Ti 1.5 eV too high. So a change in the barrier for electrons between insulators was no better than predicting none.", "caveats": ["By our own rule, a cell is partly crystallised if its cations' strongest Bragg peak is over half a perfect crystal's. Glassy ones have 0.15 to 0.4 of it, and some lie between.", "The hybrid's gaps of these glasses can miss those of real films by about 2 eV either way. Silica's is 9.9 eV against a measured 8.9 (Afanas'ev and Stesmans, 2000), and MgO's barriers on GaN are 2.3 eV for holes and 0.1 for electrons, against a measured 1.2 and 2.8 (Supardan and colleagues, 2019)."], "against_photoemission": "This very pair wasn't compared. In the check's Al₂Hf₂O₇ on 4H-SiC, the insulator's conduction edge over the channel's valence edge is 0.24 eV below one group's measured value, and the barrier for holes is 1.01 eV above one group's measured value. In the check's HfO₂ on 4H-SiC, the insulator's conduction edge over the channel's valence edge is 0.23 eV above one group's measured value, and the barrier for holes is 0.57 eV above one group's measured value. This design may miss by another amount.", "quench_ps": 13.8, "partly_crystallised": false, "strongest_bragg_peak_of_the_cations": 0.336, "barriers_ev": {"electrons": 0.458, "holes": 2.434}, "r2scan_gap_at_one_k_point_ev": 2.876, "largest_force_left_ev_angstrom": 0.085, "structure_from_learned_potential": {"lattice_angstrom": [[9.228, 5.328, 0.0], [-9.228, 5.328, 0.0], [0.0, 0.0, 44.357]], "sites_fractional": [["Si", 0.9937, 0.5011, 0.6192], ["Si", 0.16, 0.8287, 0.6191], ["Si", 0.0028, 0.0009, 0.6177], ["Si", 0.1634, 0.3341, 0.6151], ["Si", 0.3277, 0.6601, 0.6179], ["Si", 0.332, 0.1631, 0.6183], ["Si", 0.4914, 0.4916, 0.6164], ["Si", 0.6618, 0.8274, 0.6192], ["Si", 0.5003, 0.9976, 0.6178], ["Si", 0.6621, 0.3244, 0.6204], ["Si", 0.8236, 0.6624, 0.6165], ["Si", 0.8277, 0.1634, 0.6188], ["C", 0.1622, 0.6641, 0.6041], ["C", 0.3299, 0.9952, 0.6049], ["C", 0.1675, 0.1674, 0.6031], ["C", 0.3299, 0.4982, 0.602], ["C", 0.4964, 0.829, 0.6044], ["C", 0.4988, 0.3281, 0.604], ["C", 0.658, 0.662, 0.6031], ["C", 0.8307, 0.997, 0.6049], ["C", 0.6641, 0.1631, 0.6034], ["C", 0.8266, 0.495, 0.6045], ["C", 0.9962, 0.8301, 0.6039], ["C", 0.9938, 0.3325, 0.6045], ["Si", 0.1657, 0.6663, 0.5614], ["Si", 0.3326, 0.999, 0.5616], ["Si", 0.1671, 0.1668, 0.5608], ["Si", 0.3331, 0.5002, 0.5603], ["Si", 0.4996, 0.8326, 0.5615], ["Si", 0.5003, 0.3322, 0.5613], ["Si", 0.665, 0.6662, 0.5609], ["Si", 0.8325, 0.9994, 0.5617], ["Si", 0.6663, 0.1662, 0.5612], ["Si", 0.8319, 0.4985, 0.5616], ["Si", 0.9996, 0.8328, 0.5612], ["Si", 0.9983, 0.3333, 0.5613], ["C", 0.1667, 0.5, 0.547], ["C", 0.3333, 0.8333, 0.547], ["C", 0.1667, 1.0, 0.547], ["C", 0.3333, 0.3333, 0.547], ["C", 0.5, 0.6667, 0.547], ["C", 0.5, 0.1667, 0.547], ["C", 0.6667, 0.5, 0.547], ["C", 0.8333, 0.8333, 0.547], ["C", 0.6667, 1.0, 0.547], ["C", 0.8333, 0.3333, 0.547], ["C", 0.0, 0.6667, 0.547], ["C", 0.0, 0.1667, 0.547], ["Si", 0.1667, 0.5, 0.5043], ["Si", 0.3333, 0.8333, 0.5043], ["Si", 0.1667, 1.0, 0.5043], ["Si", 0.3333, 0.3333, 0.5043], ["Si", 0.5, 0.6667, 0.5043], ["Si", 0.5, 0.1667, 0.5043], ["Si", 0.6667, 0.5, 0.5043], ["Si", 0.8333, 0.8333, 0.5043], ["Si", 0.6667, 1.0, 0.5043], ["Si", 0.8333, 0.3333, 0.5043], ["Si", 0.0, 0.6667, 0.5043], ["Si", 0.0, 0.1667, 0.5043], ["C", 0.1667, 0.6667, 0.4901], ["C", 0.3333, 0.0, 0.4901], ["C", 0.1667, 0.1667, 0.4901], ["C", 0.3333, 0.5, 0.4901], ["C", 0.5, 0.8333, 0.4901], ["C", 0.5, 0.3333, 0.4901], ["C", 0.6667, 0.6667, 0.4901], ["C", 0.8333, 0.0, 0.4901], ["C", 0.6667, 0.1667, 0.4901], ["C", 0.8333, 0.5, 0.4901], ["C", 0.0, 0.8333, 0.4901], ["C", 0.0, 0.3333, 0.4901], ["Si", 0.1667, 0.6667, 0.4475], ["Si", 0.3333, 0.0, 0.4475], ["Si", 0.1667, 0.1667, 0.4475], ["Si", 0.3333, 0.5, 0.4475], ["Si", 0.5, 0.8333, 0.4475], ["Si", 0.5, 0.3333, 0.4475], ["Si", 0.6667, 0.6667, 0.4475], ["Si", 0.8333, 0.0, 0.4475], ["Si", 0.6667, 0.1667, 0.4475], ["Si", 0.8333, 0.5, 0.4475], ["Si", 0.0, 0.8333, 0.4475], ["Si", 0.0, 0.3333, 0.4475], ["C", 1.0, 0.5, 0.4335], ["C", 0.1667, 0.8333, 0.4335], ["C", 0.0, 0.0, 0.4335], ["C", 0.1667, 0.3333, 0.4335], ["C", 0.3333, 0.6667, 0.4335], ["C", 0.3333, 0.1667, 0.4335], ["C", 0.5, 0.5, 0.4335], ["C", 0.6667, 0.8333, 0.4335], ["C", 0.5, 1.0, 0.4335], ["C", 0.6667, 0.3333, 0.4335], ["C", 0.8333, 0.6667, 0.4335], ["C", 0.8333, 0.1667, 0.4335], ["Si", 1.0, 0.5, 0.3908], ["Si", 0.1667, 0.8333, 0.3908], ["Si", 0.0, 0.0, 0.3908], ["Si", 0.1667, 0.3333, 0.3908], ["Si", 0.3333, 0.6667, 0.3908], ["Si", 0.3333, 0.1667, 0.3908], ["Si", 0.5, 0.5, 0.3908], ["Si", 0.6667, 0.8333, 0.3908], ["Si", 0.5, 1.0, 0.3908], ["Si", 0.6667, 0.3333, 0.3908], ["Si", 0.8333, 0.6667, 0.3908], ["Si", 0.8333, 0.1667, 0.3908], ["C", 0.1667, 0.6667, 0.3765], ["C", 0.3333, 0.0, 0.3765], ["C", 0.1667, 0.1667, 0.3765], ["C", 0.3333, 0.5, 0.3765], ["C", 0.5, 0.8333, 0.3765], ["C", 0.5, 0.3333, 0.3765], ["C", 0.6667, 0.6667, 0.3765], ["C", 0.8333, 0.0, 0.3765], ["C", 0.6667, 0.1667, 0.3765], ["C", 0.8333, 0.5, 0.3765], ["C", 0.0, 0.8333, 0.3765], ["C", 0.0, 0.3333, 0.3765], ["H", 0.1667, 0.6667, 0.3524], ["H", 0.3333, 0.0, 0.3524], ["H", 0.1667, 0.1667, 0.3524], ["H", 0.3333, 0.5, 0.3524], ["H", 0.5, 0.8333, 0.3524], ["H", 0.5, 0.3333, 0.3524], ["H", 0.6667, 0.6667, 0.3524], ["H", 0.8333, 0.0, 0.3524], ["H", 0.6667, 0.1667, 0.3524], ["H", 0.8333, 0.5, 0.3524], ["H", 0.0, 0.8333, 0.3524], ["H", 0.0, 0.3333, 0.3524], ["Si", 0.9959, 0.5013, 0.9983], ["Si", 0.1736, 0.8484, 0.0], ["Si", 0.0052, 0.0103, 0.0005], ["Si", 0.1699, 0.3411, 0.9978], ["Si", 0.3303, 0.6734, 0.9989], ["Si", 0.3377, 0.1758, 0.0008], ["Si", 0.5001, 0.5089, 0.9991], ["Si", 0.6707, 0.841, 0.9997], ["Si", 0.5026, 0.0065, 0.0008], ["Si", 0.6686, 0.3417, 0.0008], ["Si", 0.8416, 0.6747, 0.9991], ["Si", 0.831, 0.173, 0.0019], ["C", 0.1635, 0.6723, 0.0126], ["C", 0.3376, 0.0082, 0.0154], ["C", 0.17, 0.1753, 0.014], ["C", 0.3339, 0.5077, 0.0136], ["C", 0.5012, 0.8368, 0.0132], ["C", 0.5028, 0.3435, 0.014], ["C", 0.6711, 0.6733, 0.0129], ["C", 0.8351, 0.0066, 0.0144], ["C", 0.6666, 0.1733, 0.0153], ["C", 0.8362, 0.5066, 0.0143], ["C", 0.0044, 0.8425, 0.0138], ["C", 0.0014, 0.3387, 0.0132], ["Si", 0.1656, 0.6672, 0.0561], ["Si", 0.3338, 0.0012, 0.0572], ["Si", 0.1672, 0.1684, 0.0566], ["Si", 0.3333, 0.5012, 0.0562], ["Si", 0.5, 0.8333, 0.0564], ["Si", 0.5004, 0.3354, 0.0567], ["Si", 0.6673, 0.6675, 0.0562], ["Si", 0.8335, 0.0008, 0.0569], ["Si", 0.6664, 0.1677, 0.0573], ["Si", 0.8342, 0.5013, 0.0567], ["Si", 0.0008, 0.8347, 0.0566], ["Si", 0.0007, 0.3347, 0.0563], ["C", 0.1667, 0.5, 0.0708], ["C", 0.3333, 0.8333, 0.0708], ["C", 0.1667, 1.0, 0.0708], ["C", 0.3333, 0.3333, 0.0708], ["C", 0.5, 0.6667, 0.0708], ["C", 0.5, 0.1667, 0.0708], ["C", 0.6667, 0.5, 0.0708], ["C", 0.8333, 0.8333, 0.0708], ["C", 0.6667, 1.0, 0.0708], ["C", 0.8333, 0.3333, 0.0708], ["C", 0.0, 0.6667, 0.0708], ["C", 0.0, 0.1667, 0.0708], ["Si", 0.1667, 0.5, 0.1135], ["Si", 0.3333, 0.8333, 0.1135], ["Si", 0.1667, 1.0, 0.1135], ["Si", 0.3333, 0.3333, 0.1135], ["Si", 0.5, 0.6667, 0.1135], ["Si", 0.5, 0.1667, 0.1135], ["Si", 0.6667, 0.5, 0.1135], ["Si", 0.8333, 0.8333, 0.1135], ["Si", 0.6667, 1.0, 0.1135], ["Si", 0.8333, 0.3333, 0.1135], ["Si", 0.0, 0.6667, 0.1135], ["Si", 0.0, 0.1667, 0.1135], ["C", 0.1667, 0.6667, 0.1277], ["C", 0.3333, 0.0, 0.1277], ["C", 0.1667, 0.1667, 0.1277], ["C", 0.3333, 0.5, 0.1277], ["C", 0.5, 0.8333, 0.1277], ["C", 0.5, 0.3333, 0.1277], ["C", 0.6667, 0.6667, 0.1277], ["C", 0.8333, 0.0, 0.1277], ["C", 0.6667, 0.1667, 0.1277], ["C", 0.8333, 0.5, 0.1277], ["C", 0.0, 0.8333, 0.1277], ["C", 0.0, 0.3333, 0.1277], ["Si", 0.1667, 0.6667, 0.1703], ["Si", 0.3333, 0.0, 0.1703], ["Si", 0.1667, 0.1667, 0.1703], ["Si", 0.3333, 0.5, 0.1703], ["Si", 0.5, 0.8333, 0.1703], ["Si", 0.5, 0.3333, 0.1703], ["Si", 0.6667, 0.6667, 0.1703], ["Si", 0.8333, 0.0, 0.1703], ["Si", 0.6667, 0.1667, 0.1703], ["Si", 0.8333, 0.5, 0.1703], ["Si", 0.0, 0.8333, 0.1703], ["Si", 0.0, 0.3333, 0.1703], ["C", 1.0, 0.5, 0.1844], ["C", 0.1667, 0.8333, 0.1844], ["C", 0.0, 0.0, 0.1844], ["C", 0.1667, 0.3333, 0.1844], ["C", 0.3333, 0.6667, 0.1844], ["C", 0.3333, 0.1667, 0.1844], ["C", 0.5, 0.5, 0.1844], ["C", 0.6667, 0.8333, 0.1844], ["C", 0.5, 1.0, 0.1844], ["C", 0.6667, 0.3333, 0.1844], ["C", 0.8333, 0.6667, 0.1844], ["C", 0.8333, 0.1667, 0.1844], ["Si", 1.0, 0.5, 0.2271], ["Si", 0.1667, 0.8333, 0.2271], ["Si", 0.0, 0.0, 0.2271], ["Si", 0.1667, 0.3333, 0.2271], ["Si", 0.3333, 0.6667, 0.2271], ["Si", 0.3333, 0.1667, 0.2271], ["Si", 0.5, 0.5, 0.2271], ["Si", 0.6667, 0.8333, 0.2271], ["Si", 0.5, 1.0, 0.2271], ["Si", 0.6667, 0.3333, 0.2271], ["Si", 0.8333, 0.6667, 0.2271], ["Si", 0.8333, 0.1667, 0.2271], ["C", 0.1667, 0.6667, 0.2413], ["C", 0.3333, 0.0, 0.2413], ["C", 0.1667, 0.1667, 0.2413], ["C", 0.3333, 0.5, 0.2413], ["C", 0.5, 0.8333, 0.2413], ["C", 0.5, 0.3333, 0.2413], ["C", 0.6667, 0.6667, 0.2413], ["C", 0.8333, 0.0, 0.2413], ["C", 0.6667, 0.1667, 0.2413], ["C", 0.8333, 0.5, 0.2413], ["C", 0.0, 0.8333, 0.2413], ["C", 0.0, 0.3333, 0.2413], ["H", 0.1667, 0.6667, 0.2654], ["H", 0.3333, 0.0, 0.2654], ["H", 0.1667, 0.1667, 0.2654], ["H", 0.3333, 0.5, 0.2654], ["H", 0.5, 0.8333, 0.2654], ["H", 0.5, 0.3333, 0.2654], ["H", 0.6667, 0.6667, 0.2654], ["H", 0.8333, 0.0, 0.2654], ["H", 0.6667, 0.1667, 0.2654], ["H", 0.8333, 0.5, 0.2654], ["H", 0.0, 0.8333, 0.2654], ["H", 0.0, 0.3333, 0.2654], ["Hf", 0.8536, 0.2043, 0.8684], ["O", 0.8039, 0.6593, 0.6526], ["O", 0.4232, 0.1054, 0.8516], ["Lu", 0.8431, 0.7862, 0.7505], ["O", 0.2192, 0.6492, 0.7128], ["O", 0.3921, 0.2024, 0.766], ["Lu", 0.6857, 0.6626, 0.9354], ["Lu", 0.6229, 0.6093, 0.6863], ["O", 0.8686, 0.4071, 0.8905], ["Hf", 0.2274, 0.6151, 0.7574], ["O", 0.1321, 0.9592, 0.8292], ["O", 0.6379, 0.4046, 0.848], ["O", 0.4979, 0.5258, 0.9618], ["O", 0.0087, 0.7057, 0.8904], ["O", 0.9472, 0.6616, 0.7365], ["O", 0.0755, 0.5708, 0.7891], ["O", 0.7486, 0.8907, 0.7872], ["O", 0.2945, 0.1344, 0.9032], ["O", 0.833, 0.8061, 0.7034], ["O", 0.5614, 0.8489, 0.8341], ["Lu", 0.583, 0.6634, 0.802], ["O", 0.3176, 0.6496, 0.6548], ["O", 0.656, 0.2937, 0.6568], ["O", 0.3105, 0.6742, 0.9617], ["O", 0.0979, 0.2375, 0.7034], ["Hf", 0.439, 0.0555, 0.7523], ["Lu", 0.8533, 0.9913, 0.6802], ["Lu", 0.3219, 0.5263, 0.9334], ["O", 0.9351, 0.3881, 0.7231], ["Hf", 0.7904, 0.5799, 0.8663], ["O", 0.8802, 0.2144, 0.7843], ["Lu", 0.1179, 0.6902, 0.9344], ["O", 0.5029, 0.0097, 0.9645], ["O", 0.8169, 0.1574, 0.6562], ["Hf", 0.0796, 0.5724, 0.8681], ["O", 0.8672, 0.0554, 0.8405], ["Hf", 0.1143, 0.7789, 0.8056], ["O", 0.5852, 0.1917, 0.9151], ["Hf", 0.795, 0.3127, 0.9336], ["O", 0.8564, 0.6802, 0.9625], ["O", 0.7429, 0.3977, 0.7839], ["Hf", 0.2882, 0.296, 0.6789], ["O", 0.7345, 0.2163, 0.8335], ["Hf", 0.3811, 0.0525, 0.9371], ["O", 0.5085, 0.9964, 0.6552], ["Hf", 0.6709, 0.8277, 0.874], ["Lu", 0.95, 0.6889, 0.6871], ["O", 0.6664, 0.5071, 0.9031], ["O", 0.7356, 0.5071, 0.7011], ["O", 0.8175, 0.1704, 0.9643], ["O", 0.1536, 0.8207, 0.6569], ["Hf", 0.6493, 0.1482, 0.6884], ["Lu", 0.5302, 0.2735, 0.8097], ["O", 0.9064, 0.2004, 0.912], ["Lu", 0.3952, 0.4172, 0.7586], ["O", 0.9377, 0.58, 0.8348], ["O", 0.5256, 0.6829, 0.9011], ["Hf", 0.7912, 0.4454, 0.7379], ["Lu", 0.9798, 0.997, 0.805], ["O", 0.9792, 0.4894, 0.9601], ["O", 0.9911, 0.5138, 0.6566], ["O", 0.9446, 0.7895, 0.792], ["O", 0.7305, 0.7121, 0.8467], ["O", 0.6634, 0.8206, 0.6565], ["O", 0.1796, 0.3556, 0.9615], ["Lu", 0.3295, 0.8213, 0.6801], ["O", 0.1712, 0.402, 0.7542], ["O", 0.8245, 0.8762, 0.9065], ["O", 0.4169, 0.4319, 0.7098], ["O", 0.3472, 0.1778, 0.9646], ["O", 0.3317, 0.1653, 0.6554], ["O", 0.6375, 0.6017, 0.7579], ["O", 0.6828, 0.3481, 0.9644], ["O", 0.2238, 0.7664, 0.8462], ["Lu", 0.5045, 0.2855, 0.8854], ["O", 0.307, 0.8873, 0.9045], ["Hf", 0.8989, 0.3925, 0.8077], ["O", 0.7877, 0.0955, 0.7143], ["Lu", 0.4463, 0.9297, 0.8641], ["O", 0.4682, 0.4714, 0.6531], ["O", 0.4084, 0.6435, 0.7732], ["O", 0.1717, 0.3514, 0.6522], ["Hf", 0.8577, 0.0256, 0.9387], ["Lu", 0.18, 0.9499, 0.8752], ["O", 0.4606, 0.9785, 0.7121], ["O", 0.5523, 0.0686, 0.7879], ["O", 1.0, 0.0521, 0.7583], ["Hf", 0.7011, 0.0305, 0.8068], ["O", 0.6907, 0.8553, 0.9621], ["O", 0.194, 0.873, 0.9628], ["O", 0.6199, 0.2354, 0.7273], ["O", 0.1846, 0.5706, 0.9044], ["O", 0.2635, 0.8498, 0.7711], ["Hf", 0.9742, 0.2119, 0.7416], ["O", 0.6629, 0.0118, 0.8829], ["Lu", 0.0997, 0.4517, 0.6871], ["O", 0.0223, 0.0146, 0.6538], ["O", 0.4619, 0.431, 0.8051], ["O", 0.0045, 0.0237, 0.9635], ["O", 0.0228, 0.382, 0.8456]]}, "structure_after_r2scan": {"lattice_angstrom": [[9.228, 5.328, 0.0], [-9.228, 5.328, 0.0], [0.0, 0.0, 44.357]], "sites_fractional": [["Si", 0.9954, 0.4997, 0.6191], ["Si", 0.163, 0.8277, 0.6189], ["Si", 0.0021, 0.9977, 0.6179], ["Si", 0.1641, 0.3322, 0.6157], ["Si", 0.3284, 0.6585, 0.6174], ["Si", 0.3312, 0.1615, 0.6182], ["Si", 0.4924, 0.4912, 0.6164], ["Si", 0.6604, 0.8247, 0.619], ["Si", 0.5007, 0.9965, 0.6177], ["Si", 0.6625, 0.3227, 0.62], ["Si", 0.8234, 0.66, 0.616], ["Si", 0.8282, 0.1616, 0.6187], ["C", 0.163, 0.6627, 0.604], ["C", 0.3308, 0.9949, 0.6049], ["C", 0.1664, 0.165, 0.6033], ["C", 0.3302, 0.496, 0.6021], ["C", 0.4964, 0.828, 0.6042], ["C", 0.4987, 0.3272, 0.6042], ["C", 0.6583, 0.6605, 0.6029], ["C", 0.8306, 0.995, 0.605], ["C", 0.6647, 0.1616, 0.6034], ["C", 0.8277, 0.4935, 0.6045], ["C", 0.9971, 0.8281, 0.6041], ["C", 0.9949, 0.331, 0.6049], ["Si", 0.1657, 0.666, 0.5614], ["Si", 0.3328, 0.999, 0.5615], ["Si", 0.1669, 0.1665, 0.561], ["Si", 0.3331, 0.4997, 0.5604], ["Si", 0.4996, 0.8324, 0.5614], ["Si", 0.5002, 0.3321, 0.5614], ["Si", 0.6647, 0.6657, 0.5608], ["Si", 0.8325, 0.999, 0.5618], ["Si", 0.6664, 0.1659, 0.5611], ["Si", 0.8321, 0.4981, 0.5615], ["Si", 0.9999, 0.8324, 0.5613], ["Si", 0.9986, 0.333, 0.5615], ["C", 0.1667, 0.5, 0.547], ["C", 0.3333, 0.8333, 0.547], ["C", 0.1667, 1.0, 0.547], ["C", 0.3333, 0.3333, 0.547], ["C", 0.5, 0.6667, 0.547], ["C", 0.5, 0.1667, 0.547], ["C", 0.6667, 0.5, 0.547], ["C", 0.8333, 0.8333, 0.547], ["C", 0.6667, 1.0, 0.547], ["C", 0.8333, 0.3333, 0.547], ["C", 0.0, 0.6667, 0.547], ["C", 0.0, 0.1667, 0.547], ["Si", 0.1667, 0.5, 0.5043], ["Si", 0.3333, 0.8333, 0.5043], ["Si", 0.1667, 1.0, 0.5043], ["Si", 0.3333, 0.3333, 0.5043], ["Si", 0.5, 0.6667, 0.5043], ["Si", 0.5, 0.1667, 0.5043], ["Si", 0.6667, 0.5, 0.5043], ["Si", 0.8333, 0.8333, 0.5043], ["Si", 0.6667, 1.0, 0.5043], ["Si", 0.8333, 0.3333, 0.5043], ["Si", 0.0, 0.6667, 0.5043], ["Si", 0.0, 0.1667, 0.5043], ["C", 0.1667, 0.6667, 0.4901], ["C", 0.3333, 0.0, 0.4901], ["C", 0.1667, 0.1667, 0.4901], ["C", 0.3333, 0.5, 0.4901], ["C", 0.5, 0.8333, 0.4901], ["C", 0.5, 0.3333, 0.4901], ["C", 0.6667, 0.6667, 0.4901], ["C", 0.8333, 0.0, 0.4901], ["C", 0.6667, 0.1667, 0.4901], ["C", 0.8333, 0.5, 0.4901], ["C", 0.0, 0.8333, 0.4901], ["C", 0.0, 0.3333, 0.4901], ["Si", 0.1667, 0.6667, 0.4475], ["Si", 0.3333, 0.0, 0.4475], ["Si", 0.1667, 0.1667, 0.4475], ["Si", 0.3333, 0.5, 0.4475], ["Si", 0.5, 0.8333, 0.4475], ["Si", 0.5, 0.3333, 0.4475], ["Si", 0.6667, 0.6667, 0.4475], ["Si", 0.8333, 0.0, 0.4475], ["Si", 0.6667, 0.1667, 0.4475], ["Si", 0.8333, 0.5, 0.4475], ["Si", 0.0, 0.8333, 0.4475], ["Si", 0.0, 0.3333, 0.4475], ["C", 1.0, 0.5, 0.4335], ["C", 0.1667, 0.8333, 0.4335], ["C", 0.0, 0.0, 0.4335], ["C", 0.1667, 0.3333, 0.4335], ["C", 0.3333, 0.6667, 0.4335], ["C", 0.3333, 0.1667, 0.4335], ["C", 0.5, 0.5, 0.4335], ["C", 0.6667, 0.8333, 0.4335], ["C", 0.5, 1.0, 0.4335], ["C", 0.6667, 0.3333, 0.4335], ["C", 0.8333, 0.6667, 0.4335], ["C", 0.8333, 0.1667, 0.4335], ["Si", 1.0, 0.5, 0.3908], ["Si", 0.1667, 0.8333, 0.3908], ["Si", 0.0, 0.0, 0.3908], ["Si", 0.1667, 0.3333, 0.3908], ["Si", 0.3333, 0.6667, 0.3908], ["Si", 0.3333, 0.1667, 0.3908], ["Si", 0.5, 0.5, 0.3908], ["Si", 0.6667, 0.8333, 0.3908], ["Si", 0.5, 1.0, 0.3908], ["Si", 0.6667, 0.3333, 0.3908], ["Si", 0.8333, 0.6667, 0.3908], ["Si", 0.8333, 0.1667, 0.3908], ["C", 0.1667, 0.6667, 0.3765], ["C", 0.3333, 0.0, 0.3765], ["C", 0.1667, 0.1667, 0.3765], ["C", 0.3333, 0.5, 0.3765], ["C", 0.5, 0.8333, 0.3765], ["C", 0.5, 0.3333, 0.3765], ["C", 0.6667, 0.6667, 0.3765], ["C", 0.8333, 0.0, 0.3765], ["C", 0.6667, 0.1667, 0.3765], ["C", 0.8333, 0.5, 0.3765], ["C", 0.0, 0.8333, 0.3765], ["C", 0.0, 0.3333, 0.3765], ["H", 0.1667, 0.6667, 0.3524], ["H", 0.3333, 0.0, 0.3524], ["H", 0.1667, 0.1667, 0.3524], ["H", 0.3333, 0.5, 0.3524], ["H", 0.5, 0.8333, 0.3524], ["H", 0.5, 0.3333, 0.3524], ["H", 0.6667, 0.6667, 0.3524], ["H", 0.8333, 0.0, 0.3524], ["H", 0.6667, 0.1667, 0.3524], ["H", 0.8333, 0.5, 0.3524], ["H", 0.0, 0.8333, 0.3524], ["H", 0.0, 0.3333, 0.3524], ["Si", 0.9966, 0.4984, 0.9985], ["Si", 0.1743, 0.8455, 1.0], ["Si", 0.0049, 0.0072, 0.0003], ["Si", 0.1707, 0.3372, 0.9983], ["Si", 0.3324, 0.67, 0.9991], ["Si", 0.3383, 0.1727, 0.0007], ["Si", 0.5029, 0.5059, 0.9996], ["Si", 0.6714, 0.8373, 0.9994], ["Si", 0.504, 0.0034, 0.0013], ["Si", 0.6702, 0.338, 0.0006], ["Si", 0.8422, 0.6714, 0.9995], ["Si", 0.8315, 0.169, 0.0016], ["C", 0.165, 0.6698, 0.0123], ["C", 0.3383, 0.0056, 0.0153], ["C", 0.1705, 0.1719, 0.0139], ["C", 0.3355, 0.5048, 0.0136], ["C", 0.5022, 0.834, 0.0133], ["C", 0.504, 0.3401, 0.0138], ["C", 0.672, 0.6709, 0.0132], ["C", 0.8354, 0.0036, 0.0142], ["C", 0.668, 0.1705, 0.0153], ["C", 0.8366, 0.5034, 0.0144], ["C", 0.0053, 0.8402, 0.0137], ["C", 0.0019, 0.3356, 0.0131], ["Si", 0.1656, 0.6668, 0.056], ["Si", 0.3338, 0.0008, 0.0571], ["Si", 0.1673, 0.1676, 0.0565], ["Si", 0.3337, 0.5007, 0.0563], ["Si", 0.5003, 0.8327, 0.0564], ["Si", 0.5007, 0.3347, 0.0566], ["Si", 0.6675, 0.6672, 0.0563], ["Si", 0.8334, 0.0003, 0.0568], ["Si", 0.6667, 0.1674, 0.0572], ["Si", 0.8341, 0.5005, 0.0567], ["Si", 0.0011, 0.8346, 0.0565], ["Si", 0.0005, 0.3339, 0.0563], ["C", 0.1667, 0.5, 0.0708], ["C", 0.3333, 0.8333, 0.0708], ["C", 0.1667, 1.0, 0.0708], ["C", 0.3333, 0.3333, 0.0708], ["C", 0.5, 0.6667, 0.0708], ["C", 0.5, 0.1667, 0.0708], ["C", 0.6667, 0.5, 0.0708], ["C", 0.8333, 0.8333, 0.0708], ["C", 0.6667, 1.0, 0.0708], ["C", 0.8333, 0.3333, 0.0708], ["C", 0.0, 0.6667, 0.0708], ["C", 0.0, 0.1667, 0.0708], ["Si", 0.1667, 0.5, 0.1135], ["Si", 0.3333, 0.8333, 0.1135], ["Si", 0.1667, 1.0, 0.1135], ["Si", 0.3333, 0.3333, 0.1135], ["Si", 0.5, 0.6667, 0.1135], ["Si", 0.5, 0.1667, 0.1135], ["Si", 0.6667, 0.5, 0.1135], ["Si", 0.8333, 0.8333, 0.1135], ["Si", 0.6667, 1.0, 0.1135], ["Si", 0.8333, 0.3333, 0.1135], ["Si", 0.0, 0.6667, 0.1135], ["Si", 0.0, 0.1667, 0.1135], ["C", 0.1667, 0.6667, 0.1277], ["C", 0.3333, 0.0, 0.1277], ["C", 0.1667, 0.1667, 0.1277], ["C", 0.3333, 0.5, 0.1277], ["C", 0.5, 0.8333, 0.1277], ["C", 0.5, 0.3333, 0.1277], ["C", 0.6667, 0.6667, 0.1277], ["C", 0.8333, 0.0, 0.1277], ["C", 0.6667, 0.1667, 0.1277], ["C", 0.8333, 0.5, 0.1277], ["C", 0.0, 0.8333, 0.1277], ["C", 0.0, 0.3333, 0.1277], ["Si", 0.1667, 0.6667, 0.1703], ["Si", 0.3333, 0.0, 0.1703], ["Si", 0.1667, 0.1667, 0.1703], ["Si", 0.3333, 0.5, 0.1703], ["Si", 0.5, 0.8333, 0.1703], ["Si", 0.5, 0.3333, 0.1703], ["Si", 0.6667, 0.6667, 0.1703], ["Si", 0.8333, 0.0, 0.1703], ["Si", 0.6667, 0.1667, 0.1703], ["Si", 0.8333, 0.5, 0.1703], ["Si", 0.0, 0.8333, 0.1703], ["Si", 0.0, 0.3333, 0.1703], ["C", 1.0, 0.5, 0.1844], ["C", 0.1667, 0.8333, 0.1844], ["C", 0.0, 0.0, 0.1844], ["C", 0.1667, 0.3333, 0.1844], ["C", 0.3333, 0.6667, 0.1844], ["C", 0.3333, 0.1667, 0.1844], ["C", 0.5, 0.5, 0.1844], ["C", 0.6667, 0.8333, 0.1844], ["C", 0.5, 1.0, 0.1844], ["C", 0.6667, 0.3333, 0.1844], ["C", 0.8333, 0.6667, 0.1844], ["C", 0.8333, 0.1667, 0.1844], ["Si", 1.0, 0.5, 0.2271], ["Si", 0.1667, 0.8333, 0.2271], ["Si", 0.0, 0.0, 0.2271], ["Si", 0.1667, 0.3333, 0.2271], ["Si", 0.3333, 0.6667, 0.2271], ["Si", 0.3333, 0.1667, 0.2271], ["Si", 0.5, 0.5, 0.2271], ["Si", 0.6667, 0.8333, 0.2271], ["Si", 0.5, 1.0, 0.2271], ["Si", 0.6667, 0.3333, 0.2271], ["Si", 0.8333, 0.6667, 0.2271], ["Si", 0.8333, 0.1667, 0.2271], ["C", 0.1667, 0.6667, 0.2413], ["C", 0.3333, 0.0, 0.2413], ["C", 0.1667, 0.1667, 0.2413], ["C", 0.3333, 0.5, 0.2413], ["C", 0.5, 0.8333, 0.2413], ["C", 0.5, 0.3333, 0.2413], ["C", 0.6667, 0.6667, 0.2413], ["C", 0.8333, 0.0, 0.2413], ["C", 0.6667, 0.1667, 0.2413], ["C", 0.8333, 0.5, 0.2413], ["C", 0.0, 0.8333, 0.2413], ["C", 0.0, 0.3333, 0.2413], ["H", 0.1667, 0.6667, 0.2654], ["H", 0.3333, 0.0, 0.2654], ["H", 0.1667, 0.1667, 0.2654], ["H", 0.3333, 0.5, 0.2654], ["H", 0.5, 0.8333, 0.2654], ["H", 0.5, 0.3333, 0.2654], ["H", 0.6667, 0.6667, 0.2654], ["H", 0.8333, 0.0, 0.2654], ["H", 0.6667, 0.1667, 0.2654], ["H", 0.8333, 0.5, 0.2654], ["H", 0.0, 0.8333, 0.2654], ["H", 0.0, 0.3333, 0.2654], ["Hf", 0.8735, 0.195, 0.8691], ["O", 0.8012, 0.6537, 0.6521], ["O", 0.4469, 0.0922, 0.8522], ["Lu", 0.8862, 0.7981, 0.7488], ["O", 0.2519, 0.6359, 0.7142], ["O", 0.3958, 0.1716, 0.7675], ["Lu", 0.6937, 0.6548, 0.935], ["Lu", 0.6323, 0.5992, 0.6874], ["O", 0.8806, 0.3998, 0.8893], ["Hf", 0.2637, 0.6073, 0.7586], ["O", 0.1543, 0.9487, 0.8299], ["O", 0.6558, 0.3903, 0.848], ["O", 0.5057, 0.5213, 0.9621], ["O", 0.026, 0.6946, 0.8905], ["O", 0.9776, 0.6679, 0.732], ["O", 0.105, 0.5621, 0.7896], ["O", 0.7751, 0.8753, 0.7882], ["O", 0.3043, 0.1253, 0.9019], ["O", 0.8315, 0.7979, 0.7032], ["O", 0.5827, 0.8493, 0.8361], ["Lu", 0.6252, 0.6355, 0.7991], ["O", 0.3199, 0.6468, 0.6541], ["O", 0.6562, 0.2921, 0.6565], ["O", 0.315, 0.6652, 0.9617], ["O", 0.1211, 0.2512, 0.7052], ["Hf", 0.4639, 0.0448, 0.7525], ["Lu", 0.8454, 0.9793, 0.6797], ["Lu", 0.3296, 0.5123, 0.9345], ["O", 0.9527, 0.3877, 0.7269], ["Hf", 0.8098, 0.562, 0.8672], ["O", 0.9088, 0.1983, 0.7864], ["Lu", 0.1373, 0.6839, 0.9352], ["O", 0.5064, 0.0041, 0.9649], ["O", 0.8181, 0.1549, 0.6563], ["Hf", 0.0987, 0.5622, 0.8684], ["O", 0.8888, 0.0417, 0.8421], ["Hf", 0.1434, 0.7675, 0.8063], ["O", 0.5942, 0.1801, 0.9149], ["Hf", 0.8053, 0.3097, 0.9341], ["O", 0.8573, 0.674, 0.9631], ["O", 0.7685, 0.3808, 0.785], ["Hf", 0.3028, 0.3027, 0.6789], ["O", 0.7552, 0.2028, 0.8335], ["Hf", 0.387, 0.0479, 0.9381], ["O", 0.509, 0.9949, 0.6551], ["Hf", 0.6931, 0.8157, 0.873], ["Lu", 0.957, 0.6826, 0.6839], ["O", 0.6811, 0.4961, 0.9035], ["O", 0.7499, 0.4991, 0.7], ["O", 0.8172, 0.1627, 0.9638], ["O", 0.163, 0.8192, 0.6569], ["Hf", 0.6571, 0.1515, 0.6877], ["Lu", 0.5598, 0.2506, 0.8106], ["O", 0.9252, 0.2012, 0.9127], ["Lu", 0.3876, 0.3763, 0.7598], ["O", 0.9604, 0.5701, 0.8344], ["O", 0.5403, 0.6746, 0.8993], ["Hf", 0.8034, 0.4569, 0.7395], ["Lu", 0.0075, 0.9924, 0.8051], ["O", 0.9827, 0.4853, 0.9601], ["O", 0.995, 0.5124, 0.6569], ["O", 0.9857, 0.7901, 0.79], ["O", 0.7512, 0.6955, 0.8464], ["O", 0.6592, 0.8149, 0.6563], ["O", 0.1815, 0.3483, 0.962], ["Lu", 0.3384, 0.8151, 0.6805], ["O", 0.1881, 0.3878, 0.7586], ["O", 0.8396, 0.8636, 0.9071], ["O", 0.4372, 0.42, 0.712], ["O", 0.349, 0.1733, 0.9643], ["O", 0.3298, 0.1635, 0.6555], ["O", 0.7037, 0.5854, 0.7586], ["O", 0.686, 0.3399, 0.964], ["O", 0.247, 0.757, 0.8476], ["Lu", 0.516, 0.2741, 0.885], ["O", 0.3193, 0.8783, 0.9065], ["Hf", 0.9289, 0.381, 0.8073], ["O", 0.8029, 0.0954, 0.7147], ["Lu", 0.4707, 0.9226, 0.8685], ["O", 0.4716, 0.4732, 0.6535], ["O", 0.4455, 0.6194, 0.7716], ["O", 0.1737, 0.347, 0.6528], ["Hf", 0.8561, 0.0158, 0.9376], ["Lu", 0.1919, 0.9334, 0.8756], ["O", 0.4787, 0.9746, 0.7116], ["O", 0.5839, 0.0591, 0.7867], ["O", 0.024, 0.0465, 0.757], ["Hf", 0.7231, 0.0144, 0.8079], ["O", 0.691, 0.8466, 0.9617], ["O", 0.1975, 0.8681, 0.9626], ["O", 0.6355, 0.2352, 0.7281], ["O", 0.1995, 0.5599, 0.9048], ["O", 0.2967, 0.8311, 0.7721], ["Hf", 0.9869, 0.2068, 0.7418], ["O", 0.6894, 0.0014, 0.8861], ["Lu", 0.1022, 0.447, 0.6882], ["O", 0.0172, 0.0052, 0.6542], ["O", 0.4887, 0.4081, 0.803], ["O", 0.0014, 0.0184, 0.9632], ["O", 0.0448, 0.3709, 0.8464]]}, "definitions": "The barrier for holes is the channel's valence edge less the insulator's, and that for electrons is the insulator's conduction edge less the channel's. By our own rule, the glass's valence edge passes over one filled level for every 20 anions, which in oxides usually puts it 0.2 to 0.7 eV under the highest, and with nitrogen can put it further. Its conduction edge passes over up to as many empty levels that are spread over fewer than ten atoms.", "run_times": ["r²SCAN and HSE06 on the channel's crystal (8 atoms): 8 s on 16 vCPUs (Intel Xeon).", "melt, quench and vibrations of the glass with PET-MAD, 6 runs (99 atoms): 1,200 to 2,535 s each on 4 vCPUs (AMD EPYC, Intel Xeon).", "r²SCAN relaxation of the glass in the DFT code, 6 runs (99 atoms): 207 to 644 s each on 16 vCPUs (AMD EPYC, Intel Xeon).", "levels of the glass in the DFT code, once with HSE06 and twice with dielectric-dependent PBE0, 6 runs (99 atoms): 538 to 1,775 s each on 16 vCPUs (AMD EPYC, Intel Xeon).", "melt and quench of the insulator on the channel with PET-MAD, 10 runs (268 atoms): 843 to 1,823 s each on 16 vCPUs (AMD EPYC, Intel Xeon).", "r²SCAN relaxation of the stack in the DFT code, 10 runs (364 atoms): 290 to 634 s each on 16 vCPUs (Intel Xeon)."]}